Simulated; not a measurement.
{"formula": "AlNbVO6", "space_group": "P4_2nm", "property": "electric field gradients and quadrupole couplings", "method": {"name": "r²SCAN+U (U = 1 eV on V)", "program": "dft", "known_error": "In our tests on 74 crystals, none a known magnet or with a U, 83 quadrupole couplings lay typically 10% from the measured ones, but small ones can be far off, and in four salts with nearly degenerate d orbitals Fe's Mössbauer splittings were mostly 1.6 to 3 times too large."}, "notes": ["The gradients are for atoms at rest. Vzz is the tensor's principal value of largest size. A coupling is the size of eQVzz/h, for the isotope's tabulated quadrupole moment Q (Stone, IAEA, INDC(NDS)-0833, 2021). A site's number counts its element's sites in the structure's order.", "The gradients are those of the magnetic state, whose order, uneven filling of the orbitals or slight distortion can give a site a gradient or an asymmetry that the structure's symmetry forbids. Where it makes a site's atoms differ, the largest is given. An NQR line leaves out the hyperfine field of that order, which would split it.", "The remaining notes are on the crystal's structure and ground state.", "r²SCAN+U can choose the wrong magnetic order, or give one to a crystal that really has none.", "A U can give moments to a compound with one d electron that really has none, as it does the metal SrVO₃, and VO₂, whose ions really pair."], "caution": "Some of these results are doubtful; see the notes after them.", "structure": {"cell": {"a": 4.53, "c": 8.875}, "sites": [["Al", "2a", 0, 0, 0], ["Nb", "2a", 0, 0, 0.3392], ["V", "2a", 0, 0, 0.6703], ["O", "4c", 0.1903, 0.1903, 0.8354], ["O", "4c", 0.2026, 0.2026, 0.1603], ["O", "4c", 0.2044, 0.2044, 0.4982]], "relaxed_in": "r²SCAN+U (U = 1 eV on V)", "starting_structure": "a calculated one from the Alexandria database"}, "values": {"sites": {"Al": {"Vzz_1e21_V_per_m2": 0.41, "asymmetry": 0.11, "Vzz_axis": "at right angles to c", "isotope": "27Al", "quadrupole_coupling_size_MHz": 1.46, "highest_NQR_line_MHz": 0.436}, "Nb": {"Vzz_1e21_V_per_m2": 5.62, "asymmetry": 0.15, "isotope": "93Nb", "quadrupole_coupling_size_MHz": 43.5, "highest_NQR_line_MHz": 7.23}, "V": {"Vzz_1e21_V_per_m2": 7.43, "asymmetry": 0.0, "isotope": "51V", "quadrupole_coupling_size_MHz": 9.34, "highest_NQR_line_MHz": 2.0}, "O1": {"Vzz_1e21_V_per_m2": 2.43, "asymmetry": 0.89, "isotope": "17O", "quadrupole_coupling_size_MHz": 1.5, "highest_NQR_line_MHz": 0.404}, "O2": {"Vzz_1e21_V_per_m2": 3.75, "asymmetry": 0.76, "isotope": "17O", "quadrupole_coupling_size_MHz": 2.32, "highest_NQR_line_MHz": 0.639}, "O3": {"Vzz_1e21_V_per_m2": 3.73, "asymmetry": 0.57, "isotope": "17O", "quadrupole_coupling_size_MHz": 2.31, "highest_NQR_line_MHz": 0.657}}}, "ground_state": {"method": "r²SCAN+U", "program": "dft", "energy_above_hull_meV_per_atom": 36, "magnetic_order": "antiferromagnetic"}, "notes_on_the_results": {"notes": ["Among the atoms of Al, Vzz lies along 2 different directions.", "By Löwdin's projections, Al's p orbital along the axis of Vzz holds 0.41 electrons, and the two across it 0.44 each on average. These counts move charge from anions to cations, so they compare only between sites with like neighbours, and to about 0.03 electron. In our tests an imbalance of under 0.2 electron followed the gradient poorly.", "Where the asymmetry is near 1, Vzz's sign and axis say little.", "The remaining notes are on the crystal's structure and ground state.", "The electrons with a U may settle in several states, and this is the lowest that a search found in this cell."]}, "run_times": {"this_property": ["r²SCAN+U single point with electric field gradients (18 atoms, 192 k-points, spin-polarised): 25 s on 16 vCPUs (AMD EPYC).", "r²SCAN+U single point (18 atoms, 192 k-points, spin-polarised): 26 s on 16 vCPUs (AMD EPYC).", "Together these used 14 vCPU-minutes."]}}